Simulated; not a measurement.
{"formula": "Ti2AuSn", "space_group": "P4/mmm", "property": "orbital make-up of the electronic states", "method": {"name": "r²SCAN, with Löwdin's projections of the states", "program": "our DFT code", "known_error": "In our tests on 61 crystals, our DFT code and VASP agreed within 0.05 eV on a centre and 1 point on a share nine times in ten, but another choice of orbitals often changes a share by 10 to 60% of itself, and typically moves a centre by 0.1 eV, or by 0.3 for an early metal's d and 0.7 for a metal's p."}, "notes": ["Our DFT code projects the states on free atoms' orbitals, made orthogonal by Löwdin's method, and our own script averages over energy, so counts and shares are approximate.", "A shell's centre is the mean energy of the middle 80% of its filled states, over all its element's atoms, and its marks are the means around their 10% and 90% points. Its count includes its share of the bonds, so a formally empty shell has one too.", "Energies are from the Fermi level, and states are counted down to −12 eV, or −17 for Ti 3d, Sn 5s and Sn 5p. A shell may have gaps between its marks, so its centre is a mean and needn't be a level. Weight in a distant band can pull a mark far out, and the centre too.", "Densities of states are of both spins, and are converged to about 5%, except beside narrow peaks and in dips. Those at the Fermi level are averaged over about 0.1 eV, so beside a steep edge they take in its tail.", "The rest of the states lies in shells that aren't named, such as most elements' outer s, or in no orbital, as between the atoms. Most metals' empty p shells aren't projected on, so their neighbours' counts and shares take in part of that weight.", "These states are calculated without spin–orbit coupling, which would split Au 5d and Sn 5p.", "The remaining notes are on the crystal's structure and ground state.", "r²SCAN can give a metal moments that are too large, or that the real one lacks, and can choose the wrong order."], "structure": {"cell": {"a": 4.116, "c": 4.251}, "sites": [["Ti", "2e", 0, 0.5, 0.5], ["Au", "1a", 0, 0, 0], ["Sn", "1c", 0.5, 0.5, 0]], "relaxed_in": "r²SCAN", "starting_structure": "a calculated one from the Alexandria database"}, "values": {"filled_shells": {"Ti 3d": {"electrons_per_atom": 2.9, "centre_eV": -1.88, "lower_mark_eV": -5.1, "upper_mark_eV": -0.5}, "Au 5d": {"electrons_per_atom": 9.5, "centre_eV": -5.45, "lower_mark_eV": -6.2, "upper_mark_eV": -3.9}, "Sn 5s": {"electrons_per_atom": 1.4, "centre_eV": -8.46, "lower_mark_eV": -10.1, "upper_mark_eV": -3.5}, "Sn 5p": {"electrons_per_atom": 3.2, "centre_eV": -3.74, "lower_mark_eV": -6.6, "upper_mark_eV": -1.2}}, "states_at_the_fermi_level_per_eV_per_atom": 0.33, "mean_states_per_eV_per_atom_in_ranges_from_the_fermi_level": {"−1.5 to 0 eV": 0.62, "−0.3 to 0 eV": 0.29, "0 to 0.3 eV": 0.3, "0 to 1.5 eV": 1.09}, "shares_at_the_fermi_level_percent": {"Ti 3d": 80, "Au 5d": 6, "Sn 5p": 6, "the rest": 8}, "states_at_the_fermi_level_per_eV_per_atom_of_its_element": {"Ti 3d": 0.52, "Au 5d": 0.076, "Sn 5s": 0.002, "Sn 5p": 0.072}}, "ground_state": {"method": "r²SCAN", "program": "our DFT code", "energy_above_hull_meV_per_atom": 0, "magnetic_order": "antiferromagnetic"}, "notes_on_the_results": {"notes": ["Within 1.5 eV of the Fermi level the density of states, per eV and atom and averaged over about 0.1 eV, is highest (1.63) at +1.45 eV. Within 1.5 eV of the Fermi level it is lowest (0.28) at −0.20 eV."]}, "run_times": {"this_property": ["Our DFT code, r²SCAN single point with density of states (8 atoms, 324 k-points, 2,048-point k-mesh for the density of states, spin-polarised): 17 s on 16 vCPUs (AMD EPYC)."]}}